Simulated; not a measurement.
{"formula": "TiVB4", "space_group": "P6/mmm", "property": "plasma frequency and Fermi velocity", "method": {"name": "r²SCAN", "program": "The DFT code and BoltzTraP2 26.3.1", "known_error": "In our tests on 28 metals, its plasma frequencies missed the measured ones by 13% in the median and were mostly too high, most of all in the magnets Fe and FeSn, at 1.7 and 2.6 times the measured."}, "notes": ["BoltzTraP2 interpolated the bands from 312 irreducible k-points. The sums over the Fermi surface are at 300 K, without spin–orbit coupling. The plasma frequency is Drude's, unscreened. All electrons are taken to have one mean free path λ, which isn't calculated. Correlations that make electrons heavier are left out."], "values": {"plasma_frequency_eV": 5.64, "rms_fermi_velocity_1e5_m_per_s": 5.6, "resistivity_times_mean_free_path_1e-16_ohm_m2": 8.88, "lowest_plasma_frequency_eV": 5.38, "highest_plasma_frequency_eV": 5.76, "resistivity_times_mean_free_path_along_best_axis_1e-16_ohm_m2": 8.37, "resistivity_times_mean_free_path_along_worst_axis_1e-16_ohm_m2": 10.1}, "structure": {"cell": {"a": 3.004, "c": 6.238}, "sites": [["Ti", "1a", 0, 0, 0], ["V", "1b", 0, 0, 0.5], ["B", "4h", "1/3", "2/3", 0.2568]], "relaxed_in": "r²SCAN", "starting_structure": "a calculated one from the Materials Project"}, "ground_state": {"method": "r²SCAN", "program": "dft", "energy_above_hull_meV_per_atom": 4, "magnetic_order": "none"}, "notes_on_the_results": {"notes": ["The plasma frequency is 5.76 eV in the ab plane and 5.38 along c, with a root mean square of 5.64. On their own k-mesh, these sums have 0.31 states per eV and atom at the Fermi level.", "The resistivity times λ is 8.37 × 10⁻¹⁶ Ω m² in the ab plane and 10.1 along c, with a harmonic mean of 8.88."]}, "run_times": {"this_property": ["r²SCAN single point with band energies, 3 runs (6 atoms, 1,183 k-points): from 8 s (bands at 135 k-points) to 9 s (bands at 312 k-points) on 4 vCPUs (AMD EPYC), summing to 25 s.", "BoltzTraP2, band interpolation and Boltzmann transport, 2 runs (6 atoms, 4 bands): 8 s (312 irreducible k-points) and 9 s (135 irreducible k-points) on 4 vCPUs (AMD EPYC).", "Together these used 2.8 vCPU-minutes."]}}